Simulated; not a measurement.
{"title": "The resistivity that dilute Cl adds to PdAl", "method": "Plane-wave PAW DFT in our DFT code, at 570 eV with a Fermi–Dirac smearing of 0.1 eV. In a small cell of 64 sites, r²SCAN relaxed each defect from one or more shaken starts with no symmetry, and the lowest end was searched for lower electronic and magnetic states in each functional but LAK, which is run without spin, and only where r²SCAN finds no moment. A moment that gains under 0.01 eV is dropped. That form, and up to two within 0.2 eV of it, were then relaxed with their symmetry held in a large cell of 216 sites at the crystal's own lattice, which chose between them. The resistivity is that of a lone defect in the infinite metal, to all orders in the large cell's self-consistent potential (on 3×3×3 k-points), and is averaged over its equivalent sites and orientations. One at.% is one defect for each 100 of the crystal's atoms. Between the sites, a separate search in that small cell began from the host's own relaxed interstitials, with the guest in the place of a neighbouring host atom. Up to five of its lowest new ends were further starts, and were ranked in the large cell too. One is taken if it's lower by about 0.02 eV or more. PBEsol, RPBE and LAK take the same structure, scaled to their own volume of the crystal. It's the cold, dilute limit, with no phonons, clusters or Kondo effect, and with no spin–orbit coupling unless that is named.", "our tests": "In our r²SCAN tests on about ten symmetric defects in six good metals, a denser mesh or a smearing of 0.04 eV changed the resistivity by at most 2%, and a cell of half the size by at most 4% (or 5% for one very weak scatterer). On 28 impurities' places, about twice as many fresh starts of the same kinds found nothing lower by more than about 0.01 eV, but other kinds of start often did. The functionals' spread is no bound on the error. Every guest between the sites also had a separate search, which began with it in a host atom's place. That found a lower form for about one in twelve, all in compounds, and their records give that form or tell of it. About half of all the guests between the sites also had a wider search in VASP, which led to a form lower than ours for about 4% of them, so some of the rest probably have one too. Where H, B, C, N, O, F, P, S, Cl or Ar stands for a host atom, it was also searched from farther off that site. That found a lower form or pair at about one site in five, as their records say. Other guests had that search only in a few roomy hosts. About 600 of the searched sites also had a wider search in VASP, which led to a still lower form or pair at about 4% of them, so some of the rest probably have one too.", "lab check": "This method passed its lab check on elemental metals. The main method differed from the measured residual resistivities of 67 solutes and vacancies, in 12 elemental metals, by 30% on average, where our limit for passing is 35%. The 6 vacancies were off by a factor of 1.6 on average (5 too high), and the 12 solutes in cobalt by a factor of 1.6 on average (11 too low). The worst was a magnetic solute, too low by a factor of 4.9 in r²SCAN, but within a quarter in three other functionals. The main method differed from 6 less certain values, among them Ru's only two, by a factor of 2.3 on average. We found no measurement for Rh, Ir or a compound.", "host": {"formula": "PdAl", "structure": "B20", "space group": "P2_13 (198)", "a, b and c in r²SCAN, Å": [4.866, 4.866, 4.866]}, "defects": [{"defect": "Cl between the sites", "the added resistivity in the dilute limit, in µΩ·cm per at.%, as a mean over directions": {"r²SCAN": 61.5, "PBEsol": 64.7, "RPBE": 56.9, "LAK": 56.5}, "the methods' range, as % of their mean": 14, "that resistivity from the small cell, in r²SCAN": {"relaxed": 60.8}, "the relaxed defect, in r²SCAN": {"nearest atoms' distances from it, Å (and those of their sites in the perfect crystal)": ["1 Al at 2.19 (1.31)", "1 Al at 2.23 (1.82)", "1 Pd at 2.26 (1.85)", "1 Pd at 2.33 (1.94)", "1 Pd at 2.72 (2.51)"], "largest move of a host atom, Å": 0.91, "swelling of the crystal at a fixed number of sites, Å³, from the stress": 28.5}, "search": {"starts": 5, "of which ended in this form": 2, "next lowest ends, in r²SCAN": [{"eV higher, in the large cell": 0.05, "nearest atoms": {"Pd": 1, "Al": 3}, "shortest distance, Å": 2.24}, {"eV higher, in the small cell": 0.25, "nearest atoms": {"Pd": 3, "Al": 4}, "shortest distance, Å": 2.33}]}, "doubts": ["Some of these results are doubtful; see the notes after them."], "notes_on_the_results": {"doubts": ["A host atom has moved 0.91 Å from its site, so the name says only how the defect began, and the method is less reliable for it.", "Its r²SCAN energy of formation is about 0.3 eV lower than in the small cell, and so may not have converged."]}}, {"defect": "Cl on the Al site", "the added resistivity in the dilute limit, in µΩ·cm per at.%, as a mean over directions": {"r²SCAN": 49.1, "PBEsol": 52.3, "RPBE": 46.3, "LAK": 44.7}, "the methods' range, as % of their mean": 16, "that resistivity from the small cell, in r²SCAN": {"relaxed": 52.3, "with the host's atoms left on their sites": 51.5}, "the relaxed defect, in r²SCAN": {"nearest atoms' distances from it, Å (and those of their sites in the perfect crystal)": ["3 Pd at 2.65 (2.57)", "1 Pd at 2.65 (2.58)", "3 Pd at 2.70 (2.66)", "3 Al at 3.08 (3.00)", "3 Al at 3.12 (3.02)"], "largest move of a host atom, Å": 0.1, "swelling of the crystal at a fixed number of sites, Å³, from the stress": 7.0, "Bader charge, e": -0.53, "host atoms' median Bader charges, e": {"Al": 1.9, "Pd": -1.91}}, "search": {"starts": 2, "of which ended in this form": 2}}, {"defect": "Cl bound to a vacancy on the Pd site", "the added resistivity in the dilute limit, in µΩ·cm per at.%, as a mean over directions": {"r²SCAN": 59.9, "PBEsol": 64.4, "RPBE": 54.7, "LAK": 53.6}, "the methods' range, as % of their mean": 19, "that resistivity from the small cell, in r²SCAN": {"relaxed": 64.3, "with the host's atoms left on their sites": 66.3}, "the relaxed defect, in r²SCAN": {"nearest atoms' distances from it, Å (and those of their sites in the perfect crystal)": ["3 Al at 2.42 (2.16)", "3 Pd at 2.89 (2.80)", "3 Al at 2.97 (2.89)"], "largest move of a host atom, Å": 0.27, "distance from the site's middle, Å": 0.72, "swelling of the crystal at a fixed number of sites, Å³, from the stress": 9.7, "Bader charge, e": -1.04, "host atoms' median Bader charges, e": {"Al": 1.9, "Pd": -1.91}}, "search": {"starts": 2, "of which ended in this form": 2}}], "where it sits": {"about": "Each place's energy over the lowest one's, in eV, with any host atom that it replaces returned to the crystal. Vibrations are left out, and this doesn't say how much dissolves. The energies depend on the host's chemical potentials, and are given at the two outer bounds, where one of its own point defects costs nothing. A compound that forms a second phase first can stop an eV or more short of either. A functional is left out if those defects lack it, or if in it they would form by themselves. A place that is lowest at both bounds is lowest at any composition, and otherwise these don't settle it.", "at the bound that is rich in Pd": {"between the sites": {"r²SCAN": 3.22, "PBEsol": 3.25, "RPBE": 2.93}, "on the Al site": {"r²SCAN": 0.0, "PBEsol": 0.0, "RPBE": 0.0}, "bound to a vacancy on the Pd site": {"r²SCAN": 1.85, "PBEsol": 1.82, "RPBE": 1.57}}, "at the bound that is rich in Al": {"between the sites": {"r²SCAN": 2.95, "PBEsol": 3.03, "RPBE": 2.8}, "on the Al site": {"r²SCAN": 1.31, "PBEsol": 1.38, "RPBE": 1.33}, "bound to a vacancy on the Pd site": {"r²SCAN": 0.0, "PBEsol": 0.0, "RPBE": 0.0}}, "halfway between those": {"between the sites": {"r²SCAN": 2.43, "PBEsol": 2.45, "RPBE": 2.2}, "on the Al site": {"r²SCAN": 0.0, "PBEsol": 0.0, "RPBE": 0.0}, "bound to a vacancy on the Pd site": {"r²SCAN": 0.27, "PBEsol": 0.22, "RPBE": 0.12}}}, "series": ["The resistivity of Cl between the sites in conductors for wiring", "The resistivity of foreign atoms between the sites of PdAl", "The resistivity of Cl in place of an atom in conductors for wiring", "The resistivity of foreign atoms on the Al site of PdAl", "The resistivity of foreign atoms on the Pd site of PdAl"], "structures, in r²SCAN": {"crystal": {"primitive vectors, Å": [[4.8657, 0.0, 0.0], [0.0, 4.8657, 0.0], [0.0, 0.0, 4.8657]], "atoms, Å": ["Al 4.1094 4.1094 4.1094", "Al 3.1892 0.7563 1.6765", "Al 1.6765 3.1892 0.7563", "Al 0.7563 1.6765 3.1892", "Pd 0.7193 0.7193 0.7193", "Pd 1.7136 4.1464 3.1522", "Pd 3.1522 1.7136 4.1464", "Pd 4.1464 3.1522 1.7136"], "supercell, in primitive vectors": [[3, 0, 0], [0, 3, 0], [0, 0, 3]]}, "Cl between the sites": {"place in the crystal, Å": [0.905, 3.831, -0.08], "nearest atoms, from there": ["Cl 0 0 0", "Al 1.032 -1.163 1.541", "Al -2.104 0.329 -0.648", "Pd 1.033 0.333 -1.982", "Pd -0.199 2.126 0.94", "Pd -1.763 -0.731 1.934", "Al -0.17 -2.291 -1.653", "Pd 2.268 -2.158 -0.623", "Al -0.117 2.759 -1.662", "Pd -0.189 -3.199 0.83", "Al 3.266 0.262 -0.726", "Al 2.287 1.841 1.782", "Pd 0.781 0.409 3.358", "Pd -2.655 -2.142 -0.651", "Pd -1.629 -0.683 -3.048", "Pd 2.256 2.765 -0.66", "Al -2.643 1.865 1.807", "Pd 3.333 -0.642 1.781", "Pd -2.606 2.767 -0.652", "Al -0.309 -2.239 3.426", "Al 0.74 -0.685 -4.154", "Al -4.165 -0.681 0.864", "Al 2.374 1.87 -3.193", "Al -0.159 2.818 3.378", "Al -2.575 1.788 -3.11", "Al -2.607 -3.124 1.748", "Al 2.434 -3.263 1.758"]}, "Cl on the Al site": {"place in the crystal, Å": [4.109, 4.109, 4.109], "nearest atoms, from there": ["Cl -0.012 -0.012 -0.012", "Pd 1.519 1.519 1.519", "Pd -2.479 0.021 -0.978", "Pd -0.978 -2.479 0.021", "Pd 0.021 -0.978 -2.479", "Pd 0.051 -0.947 2.522", "Pd -0.947 2.522 0.051", "Pd 2.522 0.051 -0.947", "Al -2.502 -0.963 1.536", "Al -0.963 1.536 -2.502", "Al 1.536 -2.502 -0.963", "Al -0.93 1.582 2.505", "Al 2.505 -0.93 1.582", "Al 1.582 2.505 -0.93", "Pd -3.369 1.467 1.476", "Pd 1.476 -3.369 1.467", "Pd 1.467 1.476 -3.369", "Al -0.921 -3.354 2.438", "Al -3.354 2.438 -0.921", "Al 2.438 -0.921 -3.354", "Al -0.922 -3.386 -2.467", "Al -2.467 -0.922 -3.386", "Al -3.386 -2.467 -0.922", "Pd -2.385 0.035 3.903", "Pd 0.035 3.903 -2.385", "Pd 3.903 -2.385 0.035"]}, "Cl bound to a vacancy on the Pd site": {"place in the crystal, Å": [0.719, 0.719, 0.719], "nearest atoms, from there": ["Cl 0.414 0.414 0.414", "Al -1.444 -1.444 -1.444", "Al 0.028 0.916 -2.491", "Al 0.916 -2.491 0.028", "Al -2.491 0.028 0.916", "Al 2.701 0.018 1.09", "Al 1.09 2.701 0.018", "Al 0.018 1.09 2.701", "Pd 0.984 -1.458 -2.428", "Pd -2.428 0.984 -1.458", "Pd -1.458 -2.428 0.984", "Pd 2.508 1.011 -1.483", "Pd 1.011 -1.483 2.508", "Pd -1.483 2.508 1.011", "Al 3.376 -1.472 -1.484", "Al -1.484 3.376 -1.472", "Al -1.472 -1.484 3.376", "Pd 0.982 3.382 -2.43", "Pd 3.382 -2.43 0.982", "Pd -2.43 0.982 3.382", "Pd 0.994 3.449 2.452", "Pd 2.452 0.994 3.449", "Pd 3.449 2.452 0.994", "Al 0.02 -3.923 -2.4", "Al -2.4 0.02 -3.923", "Al -3.923 -2.4 0.02"]}}, "run_times": ["r²SCAN relaxation of the perfect crystal in our DFT code (8 atoms): 21 s on 8 vCPUs (Intel Xeon).", "r²SCAN relaxations from several starts, without symmetry, in our DFT code, 4 runs (64 to 65 atoms): 303 to 3,222 s each on 16 vCPUs (AMD EPYC, AMD EPYC 9755, Intel Xeon).", "r²SCAN relaxation in our DFT code, in which at least one calculation stopped for want of memory: 808 s on 16 vCPUs (AMD EPYC 9755).", "r²SCAN relaxation in our DFT code (217 atoms): 766 s on 32 vCPUs (Intel Xeon).", "r²SCAN relaxation in our DFT code, 3 runs (216 to 217 atoms): 450 to 635 s each on 16 vCPUs (AMD EPYC 9755, Intel Xeon, Intel Xeon Platinum 8488C).", "r²SCAN search for lower electronic states in our DFT code, 3 runs (64 to 65 atoms): 347 to 756 s each on 16 vCPUs (AMD EPYC 9755, Intel Xeon).", "PBEsol stresses of the perfect crystal, for its volume, in our DFT code (8 atoms): 52 s on 8 vCPUs (Intel Xeon).", "PBEsol search for lower electronic states in our DFT code, 3 runs (64 to 65 atoms): 159 to 385 s each on 16 vCPUs (AMD EPYC 9755, Intel Xeon 6975P-C).", "RPBE stresses of the perfect crystal, for its volume, in our DFT code (8 atoms): 52 s on 8 vCPUs (Intel Xeon).", "RPBE search for lower electronic states in our DFT code, 3 runs (64 to 65 atoms): 189 to 550 s each on 16 vCPUs (AMD EPYC 9755, Intel Xeon Platinum 8488C).", "r²SCAN residual resistivity in our DFT code, in which at least one calculation stopped for want of memory: 837 s on 16 vCPUs (Intel Xeon 6975P-C).", "r²SCAN residual resistivity in our DFT code (217 atoms): 34 s on one H100.", "PBEsol residual resistivity in our DFT code, in which at least one calculation stopped for want of memory: 928 s on 16 vCPUs (AMD EPYC 9755).", "PBEsol residual resistivity in our DFT code (217 atoms): 27 s on one H100.", "RPBE residual resistivity in our DFT code, in which at least one calculation stopped for want of memory: 1,036 s on 16 vCPUs (AMD EPYC 9755).", "RPBE residual resistivity in our DFT code (217 atoms): 27 s on one H100.", "LAK stresses of the perfect crystal, for its volume, in our DFT code (8 atoms): 51 s on 8 vCPUs (AMD EPYC).", "LAK residual resistivity in our DFT code, in which at least one calculation stopped for want of memory: 805 s on 16 vCPUs (AMD EPYC 9755).", "LAK residual resistivity in our DFT code (217 atoms): 35 s on one H100.", "r²SCAN residual resistivity in our DFT code, 7 runs (64 to 216 atoms): 135 to 1,372 s each on 16 vCPUs (AMD EPYC, AMD EPYC 9755, Intel Xeon, Intel Xeon Platinum 8375C).", "r²SCAN single point on the perfect supercell in our DFT code, 2 runs (64 to 216 atoms): 18 to 68 s each on 16 vCPUs (AMD EPYC).", "PBEsol single point on the perfect supercell in our DFT code (216 atoms): 41 s on 16 vCPUs (AMD EPYC).", "RPBE single point on the perfect supercell in our DFT code (216 atoms): 61 s on 16 vCPUs (AMD EPYC).", "r²SCAN stresses of the perfect crystal, for its volume, in our DFT code (8 atoms): 43 s on 8 vCPUs (AMD EPYC).", "PBEsol residual resistivity in our DFT code, 2 runs (216 atoms): 507 to 1,086 s each on 16 vCPUs (Intel Xeon, Intel Xeon 6975P-C).", "RPBE residual resistivity in our DFT code, 2 runs (216 atoms): 702 to 825 s each on 16 vCPUs (AMD EPYC 9755, Intel Xeon).", "LAK residual resistivity in our DFT code, 2 runs (216 atoms): 675 to 1,026 s each on 16 vCPUs (AMD EPYC 9755, Intel Xeon 6975P-C)."]}